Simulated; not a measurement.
{"fragment": "CHC(C)NH2", "formula": "C3H3N", "face": "CoSi₂(110)", "about": "Part of a network of reactions for the thermal atomic layer deposition of CoSi2 on itself. The slab was cut from the crystal at rev-vdW-DF2's lattice (a = 5.349 Å), and is 7.6 Å thick, with its lowest 60% of atoms held and Co and Si outermost. In rev-vdW-DF2 its surface energy is 16% above that of the lowest face that was tried, (111), at chemical potentials midway between those of the film's equilibria with its two neighbouring solids. In rev-vdW-DF2's tests of this slab with Cl, CO and an adatom, a finer k-mesh than the energies' moved an energy of adsorption by up to 0.03 eV (1.8%), a wider cell (where the site was the same) by 0.02 eV (1.3%), and more held layers by 0.03 eV (1.8%), where the percentages are of those energies' mean size.", "method": "Plane-wave PAW DFT. rev-vdW-DF2 made the structures and vibrations, from starts that learned potentials proposed, and r²SCAN+rVV10, optB88-vdW and RPBE are single points on those structures. optB88-vdW is close kin to rev-vdW-DF2, so their agreement shows little, and RPBE has no dispersion, so it binds large fragments too weakly. A star marks what is adsorbed. Each fragment is alone in its cell on a clean face, where a film that grows is crowded and rough. Energies are electronic, with no zero-point energy unless they say so. The slab is Co30Si60, with its lowest 54 atoms held, in a cell of 1.21 nm² by 25 Å, with a dipole correction. Its k-mesh is 2×2 shifted for structures and 3×3 shifted for energies, which are extrapolated from a Gaussian smearing of 0.2 eV. Each energy had a search for lower electronic states. rev-vdW-DF2's also tested for a magnet, and the other methods have spin only where it found one. Free molecules and solids were relaxed in rev-vdW-DF2 too, in cells and meshes of their own, and each method has one cutoff for them and the slab. Atoms count as bonded within 1.22 times the sum of their covalent radii plus 0.1 Å, and hollows of different stacking aren't told apart. Wavenumbers are with the slab held still, so by the reduced mass the stretch of a bond to one of its atoms is too low, by up to about half where that atom is much the lighter.", "search": "The learned potential PET-MAD relaxed 112 starts, which were made by docking it at random sites. It then tried 64 changes to the lowest. Another learned potential relaxed 144 more starts. DFT relaxed 5 of the proposed structures.", "known_errors": ["Against 9 binding energies of H, O and small molecules on Ru, Rh and Ir, derived from measurements, the mean absolute error was 0.33 eV (29% of the mean size) in rev-vdW-DF2, 0.49 (43%) in r²SCAN+rVV10, 0.33 (29%) in optB88-vdW and 0.29 (25%) in RPBE. In rev-vdW-DF2, all of them were too strong. RPBE's error is mostly that of NH₃ and two alkanes, which it binds too weakly or not at all. In rev-vdW-DF2, 7 differences between them of over 0.2 eV (0.61 on average) were 25% off, and 100% had the right sign. So rev-vdW-DF2 missed our pass mark (0.2 eV and 25%, with differences under 50% off and 85% right in sign). Trends between faces are barely tested. No measured case had a halogen, a precursor or a large ligand, or was on Mo or a compound.", "A random 75 early fragments were searched again, about three times as hard and from another seed. In rev-vdW-DF2 that found a state over 0.1 eV lower (3% of a mean formation energy) in 6 of them, by at most 0.8 eV. The larger ones among them had had about 50 to 65 starts on PET-MAD, where later ones have 112."], "first_starts_that_became_something_else_on_PET-MAD": {"cyclo[C(NH2)CCH]*": 19}, "formation_energy_eV": {"reaction": "3 CH4(g) + NH3(g) → CHC(C)NH2* + 6 H2(g)", "rev-vdW-DF2": 3.78, "r²SCAN+rVV10": 4.17, "optB88-vdW": 3.76, "RPBE": 5.07, "range": "1.31 eV, 31% of their mean size (0.41 eV without RPBE)", "signs": "agree"}, "in_rev-vdW-DF2": {"bonded": "C to 1 Co and 1 Si; C to 2 Si", "bonds_to_the_slab_Å": {"C1–Si(s)": [1.85], "C1–Co(s)": [1.87], "C3–Si(s)": [1.93, 1.97]}, "own_bonds_Å": {"C1–C2": 1.4, "C2–C3": 1.47, "C3–H4": 1.1, "C2–N5": 1.36, "N5–H6": 1.02, "N5–H7": 1.01}, "bader_charge_e": -1.94, "bader_charges_e": {"C1": -1.01, "C2": 0.48, "C3": -1.16, "H4": 0.05, "N5": -1.12, "H6": 0.41, "H7": 0.41}, "work_function_eV": {"clean": 5.09, "with_it": 4.47}, "d_band_centre_of_the_bonded_atoms_when_clean_eV": -1.17, "largest_move_of_a_slab_atom_Å": 0.22, "wavenumbers_cm-1": "96 183 276 297 326 386 427 516 592 628 651 802 937 1070 1095 1314 1413 1578 2983 3446 3573", "poses_and_their_eV_above_it_on_the_structures_mesh": [["C to 1 Co and 1 Si; C to 2 Si", 0.0], ["C to 1 Co and 1 Si; C to 2 Si; N to 1 Co", 0.05], ["C to 2 Si; C to 1 Co and 1 Si", 0.13], ["C to 2 Si (×2); N to 1 Co", 0.13], ["C to 1 Co and 1 Si (×2)", 0.33]], "structure_Å": "C1 0.00 0.00 1.12; C2 -0.67 -1.02 1.80; C3 -0.40 -2.41 1.37; H4 -0.30 -3.15 2.17; N5 -1.55 -0.77 2.79; H6 -1.82 0.18 3.00; H7 -2.16 -1.52 3.14; Co(s) 1.51 0.04 0.03; Si(s) -0.46 1.51 0.16; Si(s) -1.69 -3.00 -0.01; Si(s) 0.96 -2.21 0.01"}, "run_times": ["a search for a fragment's poses with the learned potential PET-MAD (97 atoms): 591 s on 16 vCPUs (AMD EPYC).", "relaxations with a learned potential, and not DFT (97 atoms): 25 s on one shared H100.", "rev-vdW-DF2 relaxation of a slab, 6 runs (90 to 97 atoms): 25 to 166 s each on 16 vCPUs (AMD EPYC, Intel Xeon).", "rev-vdW-DF2 single point on a slab, with a search for lower electronic states, 4 runs (90 to 97 atoms): 59 to 470 s each on 16 vCPUs (AMD EPYC, Intel Xeon).", "r²SCAN+rVV10 single point on a slab, with a search for lower electronic states, 2 runs (90 to 97 atoms): 132 to 616 s each on 16 vCPUs (AMD EPYC, Intel Xeon).", "optB88-vdW single point on a slab, with a search for lower electronic states, 2 runs (90 to 97 atoms): 121 to 154 s each on 16 vCPUs (Intel Xeon).", "RPBE single point on a slab, with a search for lower electronic states, 2 runs (90 to 97 atoms): 38 to 70 s each on 16 vCPUs (AMD EPYC).", "rev-vdW-DF2 force constants of an adsorbate by finite differences in the DFT code, 2 runs (97 atoms): 352 to 370 s each on 16 vCPUs (AMD EPYC)."]}